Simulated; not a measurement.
{"formula": "Cs3Y3NpSe8", "space_group": "R-3m", "property": "orbital make-up of the electronic states", "method": {"name": "r²SCAN+rVV10, with Löwdin's projections of the states", "program": "our DFT code", "known_error": "In our tests on 61 crystals, our DFT code and VASP agreed within 0.05 eV on a centre and 1 point on a share nine times in ten, but another choice of orbitals often changes a share by 10 to 60% of itself, and typically moves a centre by 0.1 eV, or by 0.3 for an early metal's d and 0.7 for a metal's p."}, "notes": ["Our DFT code projects the states on free atoms' orbitals, made orthogonal by Löwdin's method, and our own script averages over energy, so counts and shares are approximate.", "A shell's centre is the mean energy of the middle 80% of its filled states, over all its element's atoms, and its marks are the means around their 10% and 90% points. Its count includes its share of the bonds, so a formally empty shell has one too.", "Energies are from the valence-band top, and states are counted down to −12 eV, or −17 for Cs 5p, Y 4d, Np 6d and Se 4p. A shell may have gaps between its marks, so its centre is a mean and needn't be a level. Weight in a distant band can pull a mark far out, and the centre too.", "In reality the 5f states of Np are much changed by spin–orbit coupling and by correlation, which are left out, so their figures are only a rough guide.", "The shares of the highest filled and the lowest empty state are means over any states that are degenerate with them. Those within 0.3 eV can differ, since a flatter band nearby can outweigh that state.", "The rest of the states lies in shells that aren't named, such as most elements' outer s, or in no orbital, as between the atoms. Most metals' empty p shells aren't projected on, so their neighbours' counts and shares take in part of that weight.", "The empty d shell of Cs isn't projected on, so the other atoms' shares take in part of that weight.", "The d shells of Y and Np are wide enough to take in part of the neighbours' states, so their weight in the filled states can be too high.", "These states are calculated without spin–orbit coupling, which would split Cs 5p and Se 4p.", "The remaining notes are on the crystal's structure and ground state.", "A partly filled 5f shell has several states in r²SCAN, and a calculation can end in one that is up to 0.1 eV per atom above the lowest, with another gap and another ranking of the magnetic orders.", "The ground state's moments on neptunium are the spins alone, without the orbital moments that spin–orbit coupling brings. The real moments on neptunium, and their order, may be quite different, or they may vanish.", "r²SCAN puts the filled 5f levels of neptunium too high and the empty ones too low, so the real gap may be much wider than r²SCAN's.", "With spin–orbit coupling a gap in r²SCAN+rVV10 is usually too narrow, so it needn't be nearer the real one than the gap without.", "r²SCAN+rVV10 can choose the wrong magnetic order, or give one to a crystal that really has none."], "values": {"filled_shells": {"Cs 5p": {"electrons_per_atom": 6.0, "centre_eV": -8.19, "lower_mark_eV": -8.6, "upper_mark_eV": -8.0}, "Y 4d": {"electrons_per_atom": 1.7, "centre_eV": null, "lower_mark_eV": null, "upper_mark_eV": -1.1}, "Np 6d": {"electrons_per_atom": 2.3, "centre_eV": null, "lower_mark_eV": null, "upper_mark_eV": -1.4}, "Np 5f": {"electrons_per_atom": 3.9, "centre_eV": -0.56, "lower_mark_eV": -1.5, "upper_mark_eV": -0.2}, "Se 4p": {"electrons_per_atom": 4.8, "centre_eV": -1.55, "lower_mark_eV": -2.7, "upper_mark_eV": -0.6}}, "shares_within_0.3_eV_of_the_valence_band_top_percent": {"Np 5f": 64, "Se 4p": 32, "Y 4d": 2, "the rest": 2}, "shares_within_0.3_eV_of_the_conduction_band_bottom_percent": {"Np 5f": 79, "Se 4p": 11, "Y 4d": 7, "the rest": 3}, "shares_of_the_highest_filled_state_percent": {"Np 5f": 59, "Se 4p": 40, "the rest": 1}, "shares_of_the_lowest_empty_state_percent": {"Np 5f": 84, "Y 4d": 9, "Se 4p": 5, "the rest": 2}, "other_spins_edge_below_the_valence_band_top_eV": 0.19, "other_spins_edge_above_the_conduction_band_bottom_eV": 0.81, "top_and_bottom_have_opposite_spins": false}, "structure": {"cell": {"a": 8.339, "c": 25.317}, "sites": [["Cs", "9d", 0.5, 0, 0.5], ["Y", "9e", 0.5, 0, 0], ["Np", "3a", 0, 0, 0], ["Se", "6c", 0, 0, 0.2716], ["Se", "18h", 0.1649, 0.8351, 0.0614]], "relaxed_in": "r²SCAN+rVV10", "starting_structure": "a calculated one from the Alexandria database"}, "ground_state": {"method": "r²SCAN+rVV10", "program": "our DFT code", "energy_above_hull_meV_per_atom": 1, "magnetic_order": "ferromagnetic"}, "notes_on_the_results": {"notes": ["Part of Y 4d lies far down, among the s bands, which pull its lower mark down to −10.5 eV, and can pull its centre too, which comes out at −2.56 eV, so neither is given as a value.", "Part of Np 6d lies far down, among the s bands, which pull its lower mark down to −11.7 eV, and can pull its centre too, which comes out at −3.37 eV, so neither is given as a value.", "The highest energy at which Cs 5p holds most of the states is −7.88 eV, and the next band begins 4.60 eV above that."]}, "run_times": {"this_property": ["Our DFT code, r²SCAN+rVV10 single point with density of states (15 atoms, 48 k-points, 448-point k-mesh for the density of states, spin-polarised): 5.3 min on 16 vCPUs (Intel Xeon)."]}}